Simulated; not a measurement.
{"formula": "Cd", "space_group": "P6_3/mmc", "property": "the elastic constants, and the bulk, shear and Young's moduli", "method": {"name": "small strains, starting from the crystal as relaxed in optB88-vdW", "program": "VASP 6.6.1", "run_in": "optB88-vdW", "as_run": ["VASP strained the relaxed crystal, in optB88-vdW."], "by_quantity": ["bulk modulus: optB88-vdW, Hill's mean"], "in_general": "The cell is strained slightly along each independent direction, its atoms are relaxed, and the elastic constants are read from the stresses, in the ground state's own method and magnetic order. The moduli are Hill's means for a dense polycrystal at 0 K. They say how a perfect crystal gives at first, and nothing of when it yields or breaks. Our DFT code, VASP or ABINIT gives the forces and stresses, and our own scripts fit the constants to them. Outside our DFT code they also relax the atoms, and they correct VASP's stress for its cutoff."}, "notes": ["VASP strained the relaxed crystal, in optB88-vdW."], "structure": {"cell": {"a": 3, "c": 5.795}, "sites": [["Cd", "2c", "1/3", "2/3", 0.25]], "relaxed_in": "optB88-vdW", "starting_structure": "a measured one from the Crystallography Open Database"}, "values": {"bulk_modulus_in_GPa": 43, "shear_modulus_in_GPa": 13, "Young's_modulus_in_GPa": 35}, "notes_on_the_results": {"notes": ["Elastic constants in GPa (atoms relaxed under strains of about 2%, x along a and y in the plane of a and b): C₁₁ = 83.9, C₁₂ = 51.5, C₁₃ = 27.5, C₃₃ = 43.1, C₄₄ = 8.5.", "A polycrystal, by Hill's mean: bulk modulus 42.9 GPa, shear modulus 12.7 GPa, Young's modulus 34.7 GPa, Poisson's ratio 0.37."]}, "run_times": {"this_calculation": ["The learned potential PET-OMat, finite-difference Hessian to precondition DFT's relaxation, 4 runs (2 atoms): 1 to 8 s each on 4 vCPUs (AMD EPYC), summing to 18 s.", "VASP, optB88-vdW relaxation in a fixed cell for the elastic constants, 4 runs (2 atoms, 10,206 k-points): from 42 s (1 step) to 9.4 min (3 steps) on 16 vCPUs (AMD EPYC), summing to 20 min.", "Together these used 5.3 vCPU-hours."]}}